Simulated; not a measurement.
{"material": "amorphous B₅₈Al₄₂ oxide", "nominal_atomic_percent": {"Al": 16.8, "B": 23.2, "O": 60.0}, "how_its_cells_were_made": "The learned potential PET-MAD-S 1.6 cooled 6 melts of about 100 atoms (starting temperature 3300 to 3700 K) at 92 to 100 K/ps, with its pressure corrected to DFT's, to 45% of their starting temperature, and then to 300 K in a few ps. VASP, in r²SCAN+rVV10 without spin, then relaxed each glass's atoms and volume at 0 K. Springs kept the hot anions from pairing. So fast a quench leaves more disorder than a real glass has, and the composition may really crystallise or unmix.", "cell": "Number 2 of 6. One cell's values scatter about the glass's.", "atoms_in_the_cell": {"Al": 17, "B": 23, "O": 60}, "structure": {"method": "A learned potential's quench, last relaxed in r²SCAN+rVV10 by our DFT code.", "cubic_cell_side_angstrom": 10.493, "positions_angstrom": {"Al": [[1.15, 2.89, 4.97], [3.94, 4.48, 9.14], [9.72, 2.52, 0.93], [4.02, 0.41, 10.05], [8.88, 9.7, 8.19], [7.31, 2.22, 5.42], [0.02, 8.64, 2.99], [5.64, 4.32, 3.98], [2.21, 4.04, 2.19], [5.42, 2.07, 7.86], [4.19, 1.6, 5.09], [6.62, 6.1, 9.42], [1.64, 6.82, 0.97], [7.21, 4.37, 1.68], [4.52, 5.83, 1.15], [8.05, 3.68, 7.55], [7.02, 1.06, 10.48]], "B": [[6.52, 6.82, 5.25], [3.99, 1.6, 2.48], [7.49, 8.88, 5.92], [2.28, 9.56, 1.84], [0.35, 3.0, 7.6], [6.51, 8.93, 9.58], [9.24, 6.35, 3.57], [10.21, 4.81, 1.17], [2.02, 6.54, 8.82], [0.67, 8.25, 7.69], [5.14, 8.63, 5.84], [7.98, 4.63, 4.62], [9.54, 1.78, 9.15], [1.5, 1.87, 9.45], [8.07, 9.53, 1.63], [4.02, 10.17, 7.25], [7.75, 7.0, 1.46], [4.49, 8.68, 0.79], [5.05, 2.73, 0.66], [3.0, 4.09, 4.6], [1.32, 0.34, 3.89], [1.3, 9.77, 5.59], [9.45, 1.52, 3.65]], "O": [[2.16, 7.34, 9.93], [9.26, 9.51, 2.28], [8.46, 9.5, 6.54], [3.39, 9.61, 0.98], [2.43, 5.25, 8.8], [7.31, 0.11, 1.41], [5.65, 2.65, 4.88], [4.03, 4.85, 4.43], [1.52, 8.4, 1.93], [8.17, 6.54, 2.68], [1.46, 2.44, 8.19], [7.08, 2.14, 7.24], [5.52, 1.32, 9.46], [6.68, 5.51, 4.91], [9.17, 5.31, 4.41], [4.11, 3.59, 0.23], [4.62, 1.44, 1.21], [6.23, 9.47, 5.8], [0.05, 6.08, 1.01], [7.64, 7.59, 5.41], [8.58, 1.33, 4.63], [7.61, 8.29, 1.1], [1.1, 9.22, 6.74], [4.64, 3.56, 7.91], [9.63, 3.11, 8.32], [7.41, 9.96, 9.33], [2.78, 5.59, 1.59], [9.29, 1.78, 2.38], [0.31, 3.38, 6.33], [5.54, 4.92, 2.27], [10.35, 7.08, 3.58], [9.61, 0.74, 8.3], [3.7, 10.05, 8.51], [3.98, 9.1, 6.36], [7.27, 6.01, 0.63], [2.16, 0.3, 5.13], [4.3, 0.82, 3.52], [7.41, 4.96, 8.44], [0.66, 3.77, 1.4], [3.19, 2.69, 2.6], [8.08, 3.79, 5.77], [6.42, 2.92, 0.82], [2.55, 1.36, 10.05], [1.73, 4.28, 3.96], [2.92, 2.86, 5.31], [1.89, 0.14, 2.59], [0.25, 1.87, 10.1], [0.45, 1.55, 4.03], [7.44, 3.89, 3.46], [10.11, 8.48, 8.48], [0.55, 9.62, 4.37], [4.95, 5.77, 9.89], [1.42, 7.1, 7.71], [4.5, 0.93, 6.73], [6.65, 7.77, 8.95], [4.61, 7.56, 1.46], [8.97, 4.19, 1.1], [5.26, 7.32, 5.44], [5.34, 9.29, 10.37], [8.5, 1.95, 10.13]]}}, "density": {"method": "The volume that VASP's r²SCAN+rVV10 gave after the learned potential's quench.", "known_error": "It was 4% from the measured density (root mean square) in 45 oxide glasses and dense films.", "g_per_cm3": 2.4}, "thermal_conductivity": {"method": "Calculated by the harmonic theory of Allen and Feldman, in r²SCAN+rVV10 without spin, by our plane-wave PAW DFT code. That relaxed the cell's atoms again at its volume, to 0.003 eV/Å, and found its force constants by perturbation theory, at 500 eV and Γ. They were interpolated to 4×4×4 wavevectors, with the long-ranged forces of the Born charges. A mode's diffusivity sums its couplings to the others by the heat flux, and we gave that sum's delta function a Gaussian's standard deviation of 1.8 meV, which is four spacings of the lower half of the modes. The modes have Bose–Einstein statistics, and the structure is frozen at every temperature. Anharmonicity, the long free paths of sound waves, any electrons' heat and a film's interfaces are left out.", "known_error": "It usually reads low, and it failed its check on films. For about 55 bulk oxide glasses at room temperature, it gave a median 0.8 of the measured value, and 0.65 to 1.1 for eight in ten. About a quarter of those were measured as diffusivities, which we multiplied by our own heat capacities. For 19 oxide and nitride films the median was 0.8 too, but that range was 0.5 to 1.6, and it predicted the changes between one laboratory's films no better than assuming none. In–Zn and In–Ga–Zn oxides read 0.45 to 0.75, and no oxide of Hf or Zr could be checked. Other temperatures are nearly unchecked, and the cold values can be much lower still, as Si₃N₄'s was at 100 K.", "at_300_k_w_per_m_k": 0.812, "along_x_y_and_z_at_300_k_w_per_m_k": [0.856, 0.803, 0.777], "by_temperature_w_per_m_k": {"100 K": 0.378, "150 K": 0.537, "200 K": 0.655, "250 K": 0.744, "300 K": 0.812, "400 K": 0.906, "500 K": 0.965, "600 K": 1.0}}, "dielectric_response": {"method": "Perturbation theory in r²SCAN+rVV10 by our DFT code, on a shifted 2×2×2 mesh, with the ions' part from the harmonic modes at Γ. One soft mode can dominate that part in a cell.", "known_error": "These weren't themselves checked against measurements. In 356 oxide cells both constants were a median 2% above those of a method in VASP, whose static constant erred by about 25% against measured oxides. That one was 1.6 to 1.8 times too high for five of nine films with much La or Zr, and only 0.4 to 0.6 of the four highest measured constants, those of Nb₂O₅, SrTa₂O₆, LaLuO₃ and a bismuth borate.", "electronic_dielectric_constant": 2.41, "static_dielectric_constant": 5.52, "mean_born_charges_e": {"Al": 2.77, "B": 2.21, "O": -1.63}}, "run_times": ["r²SCAN+rVV10 relaxation, perturbation theory with a field and Allen–Feldman sums in our DFT code (100 atoms): 379 s on 16 vCPUs (AMD EPYC)."]}